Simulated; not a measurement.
{"formula": "RbK3H4", "space_group": "I4/mmm", "property": "orbital make-up of the electronic states", "method": {"name": "r²SCAN, with Löwdin's projections of the states", "program": "our DFT code", "known_error": "In our tests on 61 crystals, our DFT code and VASP agreed within 0.05 eV on a centre and 1 point on a share nine times in ten, but another choice of orbitals often changes a share by 10 to 60% of itself, and typically moves a centre by 0.1 eV, or by 0.3 for an early metal's d and 0.7 for a metal's p."}, "notes": ["Our DFT code projects the states on free atoms' orbitals, made orthogonal by Löwdin's method, and our own script averages over energy, so counts and shares are approximate.", "A shell's centre is the mean energy of the middle 80% of its filled states, over all its element's atoms, and its marks are the means around their 10% and 90% points. Its count includes its share of the bonds, so a formally empty shell has one too.", "Energies are from the valence-band top, and states are counted down to −12 eV, or −17 for Rb 4p and K 3p. A shell may have gaps between its marks, so its centre is a mean and needn't be a level. Weight in a distant band can pull a mark far out, and the centre too.", "The shares of the highest filled and the lowest empty state are means over any states that are degenerate with them. Those within 0.3 eV can differ, since a flatter band nearby can outweigh that state.", "These states are calculated without spin–orbit coupling, which would split Rb 4p.", "The remaining notes are on the crystal's structure and ground state.", "The gap in r²SCAN is typically 20 to 30% too narrow, by our tests."], "caution": "Some of these results are doubtful; see the notes after them.", "structure": {"cell": {"a": 5.759, "c": 11.485}, "sites": [["Rb", "2a", 0, 0, 0], ["K", "2b", 0, 0, 0.5], ["K", "4d", 0, 0.5, 0.25], ["H", "4c", 0, 0.5, 0], ["H", "4e", 0, 0, 0.2582]], "relaxed_in": "r²SCAN", "starting_structure": "a calculated one from the Alexandria database"}, "values": {"filled_shells": {"Rb 4p": {"electrons_per_atom": 6.0, "centre_eV": -10.24, "lower_mark_eV": -10.3, "upper_mark_eV": -10.2}, "K 3p": {"electrons_per_atom": 6.0, "centre_eV": -13.12, "lower_mark_eV": -13.2, "upper_mark_eV": -13.0}, "H 1s": {"electrons_per_atom": 1.6, "centre_eV": -0.43, "lower_mark_eV": -1.0, "upper_mark_eV": -0.2}}, "shares_within_0.3_eV_of_the_valence_band_top_percent": {"H 1s": 91, "the rest": 9}, "shares_within_0.3_eV_of_the_conduction_band_bottom_percent": {"H 1s": 2, "the rest": 98}, "shares_of_the_highest_filled_state_percent": {"H 1s": 95, "the rest": 5}, "shares_of_the_lowest_empty_state_percent": {"the rest": 100}}, "ground_state": {"method": "r²SCAN", "program": "our DFT code", "energy_above_hull_meV_per_atom": 6, "magnetic_order": "none"}, "notes_on_the_results": {"notes": ["The highest energy at which Rb 4p holds most of the states is −10.20 eV, and the next band begins 8.25 eV above that. The highest energy at which K 3p holds most of the states is −12.95 eV, and the next band begins 2.65 eV above that.", "The rest of the states lies in shells that aren't named, such as most elements' outer s, or in no orbital, as between the atoms. At the conduction-band bottom it is so large that the named shells are a poor description. Most metals' empty p shells aren't projected on, so their neighbours' counts and shares take in part of that weight."]}, "run_times": {"this_property": ["Our DFT code, r²SCAN single point with density of states (8 atoms, 5×5×5 k-mesh, 11×11×11 k-mesh for the density of states): 7 s on 16 vCPUs (Intel Xeon)."]}}